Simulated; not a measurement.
{"material": "amorphous Sn₅₉Mg₂₁Si₂₀ oxide", "nominal_atomic_percent": {"Mg": 7.53, "O": 64.16, "Si": 7.17, "Sn": 21.15}, "how_its_cells_were_made": "The learned potential PET-MAD-S 1.6 cooled 6 melts of about 99 atoms (starting temperature 3200 to 3700 K) at 70 to 81 K/ps, with its pressure corrected to DFT's, to 45% of their starting temperature, and then to 300 K in a few ps. VASP, in r²SCAN+rVV10 without spin, then relaxed each glass's atoms and volume at 0 K. Springs kept the hot anions from pairing. So fast a quench leaves more disorder than a real glass has, and the composition may really crystallise or unmix.", "cell": "Number 5 of 6. One cell's values scatter about the glass's.", "atoms_in_the_cell": {"Mg": 7, "O": 63, "Si": 7, "Sn": 21}, "structure": {"method": "A learned potential's quench, last relaxed in r²SCAN+rVV10 by our DFT code.", "cubic_cell_side_angstrom": 10.782, "positions_angstrom": {"Mg": [[1.39, 7.61, 6.7], [10.3, 3.99, 1.31], [0.23, 7.78, 9.58], [6.19, 6.38, 8.3], [8.11, 5.96, 3.05], [8.47, 1.94, 10.13], [6.08, 8.96, 3.05]], "O": [[7.01, 4.59, 8.94], [10.67, 10.46, 7.6], [8.57, 2.25, 4.67], [6.33, 8.99, 1.06], [6.06, 2.58, 5.38], [0.1, 6.62, 5.33], [0.34, 3.51, 6.11], [8.71, 7.53, 1.75], [1.49, 3.27, 3.41], [6.17, 6.8, 3.12], [8.94, 3.85, 10.72], [4.85, 6.83, 6.82], [6.43, 0.2, 6.62], [0.67, 8.08, 2.93], [10.26, 10.41, 2.35], [2.56, 10.26, 3.31], [2.98, 3.43, 5.95], [1.79, 1.19, 6.55], [2.61, 5.79, 3.69], [10.43, 7.08, 7.72], [8.39, 9.08, 7.41], [6.51, 2.59, 0.05], [5.45, 8.63, 4.88], [5.7, 0.02, 9.85], [9.46, 4.38, 8.23], [4.76, 4.97, 5.07], [10.67, 1.49, 9.96], [9.91, 4.86, 3.33], [1.36, 3.76, 0.36], [4.2, 0.78, 5.57], [7.44, 6.53, 6.61], [3.94, 7.99, 2.44], [2.17, 9.18, 5.83], [7.79, 10.07, 3.36], [8.21, 0.44, 8.71], [8.39, 7.45, 4.34], [4.71, 4.33, 2.29], [8.54, 0.55, 0.67], [4.5, 9.47, 7.81], [0.38, 1.1, 4.33], [1.14, 9.11, 0.28], [3.88, 2.71, 10.67], [4.47, 4.93, 8.69], [10.08, 9.24, 5.17], [0.56, 5.8, 1.45], [3.78, 2.14, 3.11], [0.96, 5.9, 9.69], [1.61, 0.95, 1.05], [1.65, 3.33, 8.26], [6.13, 6.16, 0.41], [5.18, 0.38, 1.68], [2.02, 5.82, 6.98], [6.59, 8.13, 9.2], [3.08, 6.02, 0.53], [8.76, 6.4, 9.89], [9.7, 9.32, 9.76], [6.85, 2.33, 2.84], [7.31, 4.65, 4.26], [1.83, 8.3, 8.51], [9.9, 2.38, 2.36], [2.67, 0.73, 9.04], [3.81, 9.41, 0.21], [5.09, 2.24, 7.75]], "Si": [[5.31, 10.12, 0.46], [9.32, 10.09, 8.33], [8.53, 4.83, 9.51], [5.45, 1.47, 6.38], [1.69, 2.74, 6.71], [1.64, 5.38, 0.3], [7.17, 3.07, 4.33]], "Sn": [[3.82, 5.11, 6.86], [7.49, 7.59, 0.15], [0.67, 10.55, 5.79], [2.99, 9.64, 9.18], [0.7, 6.16, 3.48], [6.06, 6.59, 5.14], [10.53, 10.69, 0.37], [8.48, 0.98, 2.59], [1.86, 2.14, 10.11], [3.42, 3.99, 3.89], [9.45, 8.81, 3.23], [0.42, 5.11, 7.89], [10.37, 3.07, 4.25], [2.29, 8.91, 1.9], [9.17, 7.53, 6.2], [5.15, 2.39, 1.55], [4.68, 6.27, 1.73], [1.92, 1.3, 2.96], [4.1, 9.64, 5.84], [6.55, 9.93, 8.28], [5.38, 3.32, 9.37]]}}, "density": {"method": "The volume that VASP's r²SCAN+rVV10 gave after the learned potential's quench.", "known_error": "It was 4% from the measured density (root mean square) in 45 oxide glasses and dense films.", "g_per_cm3": 5.12}, "thermal_conductivity": {"method": "Calculated by the harmonic theory of Allen and Feldman, in r²SCAN+rVV10 without spin, by our plane-wave PAW DFT code. That relaxed the cell's atoms again at its volume, to 0.003 eV/Å, and found its force constants by perturbation theory, at 500 eV and Γ. They were interpolated to 4×4×4 wavevectors, with the long-ranged forces of the Born charges. A mode's diffusivity sums its couplings to the others by the heat flux, and we gave that sum's delta function a Gaussian's standard deviation of 1.2 meV, which is four spacings of the lower half of the modes. The modes have Bose–Einstein statistics, and the structure is frozen at every temperature. Anharmonicity, the long free paths of sound waves, any electrons' heat and a film's interfaces are left out.", "known_error": "It usually reads low, and it failed its check on films. For about 55 bulk oxide glasses at room temperature, it gave a median 0.8 of the measured value, and 0.65 to 1.1 for eight in ten. About a quarter of those were measured as diffusivities, which we multiplied by our own heat capacities. For 19 oxide and nitride films the median was 0.8 too, but that range was 0.5 to 1.6, and it predicted the changes between one laboratory's films no better than assuming none. In–Zn and In–Ga–Zn oxides read 0.45 to 0.75, and no oxide of Hf or Zr could be checked. Other temperatures are nearly unchecked, and the cold values can be much lower still, as Si₃N₄'s was at 100 K.", "at_300_k_w_per_m_k": 0.73, "along_x_y_and_z_at_300_k_w_per_m_k": [0.747, 0.73, 0.713], "by_temperature_w_per_m_k": {"100 K": 0.402, "150 K": 0.536, "200 K": 0.626, "250 K": 0.687, "300 K": 0.73, "400 K": 0.783, "500 K": 0.812, "600 K": 0.83}}, "dielectric_response": {"method": "Perturbation theory in r²SCAN+rVV10 by our DFT code, on a shifted 2×2×2 mesh, with the ions' part from the harmonic modes at Γ. One soft mode can dominate that part in a cell.", "known_error": "These weren't themselves checked against measurements. In 356 oxide cells both constants were a median 2% above those of a method in VASP, whose static constant erred by about 25% against measured oxides. That one was 1.6 to 1.8 times too high for five of nine films with much La or Zr, and only 0.4 to 0.6 of the four highest measured constants, those of Nb₂O₅, SrTa₂O₆, LaLuO₃ and a bismuth borate.", "electronic_dielectric_constant": 3.52, "static_dielectric_constant": 11.9, "mean_born_charges_e": {"Mg": 2.17, "O": -1.91, "Si": 3.27, "Sn": 3.93}}, "run_times": ["r²SCAN+rVV10 relaxation, perturbation theory with a field and Allen–Feldman sums in our DFT code (98 atoms): 537 s on 16 vCPUs (AMD EPYC)."]}